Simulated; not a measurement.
{"subject": "Diffusion of one Pt adatom on bare WC(0001), ending in W", "series": ["Adatoms on bare WC(0001), ending in W, in which the adatom changes", "Pt adatoms on bare faces of compounds and semiconductors, in which the substrate changes"], "substrate": "The cell has W₄₈C₃₆ and one adatom, in 10.07 × 10.07 Å at 120°, and is 24.0 Å high. The slab was cut from the bulk crystal, with 7 atomic layers, and W outermost on both sides. The lowest 3 are held at the bulk's places. Its lattice constants are r²SCAN+rVV10's. The clean slab was relaxed in each semilocal method, also from one random shake, which found nothing lower by over 0.02 eV.", "method": {"r²SCAN+rVV10": "Plane-wave PAW in the DFT code, with a cutoff of 570 eV (the middle of a smooth one), 3 × 3 k-points centred on Γ, Gaussian smearing of 0.15 eV extrapolated to zero, and a dipole correction. Sites and saddles were run without spin, unless a test of each found a lower magnetic state. Each site and saddle is converged to 0.03 eV/Å on DFT's own forces, and each saddle's DFT curvature along its path is negative or nearly zero, unless a doubt says otherwise. Forces had an SCF tolerance of 1e-6 eV an atom, which is looser than the default. Each energy had the default, and the program's search for lower electronic states.", "rev-vdW-DF2": "Converged in the same way in the same cell, with a cutoff of 420 eV. Its points began at r²SCAN+rVV10's, and it had no search of its own for other sites or paths.", "RPBE": "Converged in the same way in the same cell, with a cutoff of 420 eV. Its points began at r²SCAN+rVV10's, and it had no search of its own for other sites or paths.", "search": "The learned potential PET-MAD-S v1.6.0, corrected to this case's 13 r²SCAN+rVV10 points, proposed the structures. From 6 unlike places it found 2 sites and traced 2 paths between sites. Exchange with the surface's atoms isn't covered. Every energy here is DFT's, but which sites a saddle joins, and the stability of each point in other directions, rest on that corrected potential.", "left_out": "The energies have no zero-point or thermal part, and no spin–orbit coupling. The cell is neutral, and the surface has no defects but those named."}, "known_errors": ["Against 87 measured barriers on flat faces, mostly of metals, r²SCAN+rVV10's median error is 26% (0.08 eV), more often too high than too low, which misses our mark of 20%. Between cases that share an adatom or a substrate and differ by over 0.1 eV, it has the right order in 169 of 186 pairs, with a mean error of 47% of the mean difference. The measurements have errors too, and those of different laboratories sometimes differ severalfold. Only 9 of them aren't on metals (Ge(001), Si(001), TiO2(110), graphene), and there the median error is 31% (0.09 eV), or 26% in PBEsol.", "Against 26 measured adsorption energies of metal atoms, nearly all on metals, r²SCAN+rVV10's median error is 26% (0.53 eV; always guessing the measured median gives 15%), and it binds too strongly in 21. That misses our mark of 10%.", "A harder search from other starts, begun on another potential, was made for 19 random cases of this sort (4 slower ones, on the less symmetric faces above all, had not ended, and may do worse). It changed 1 of 18 barriers by over 0.03 eV (+0.12 eV), and 3 more had a value in only one of the searches. Rearranged structures are only met by chance, and it met one over 0.1 eV below the usual search's lowest in 4 of those cases. In one its lowest site was 0.1 eV (3%) lower.", "Thicker or wider slabs of this sort weren't tried with an adatom."], "meanings": "An adsorption energy is from the clean slab and the free atom, and is negative where the atom binds. A barrier for hopping is the highest saddle on the lowest route that was found from the adatom's lowest site to a copy of it, less that site's energy. A structure counts as rearranged, and not as a site, if an atom of the slab has left its place, or if the adatom lies over 2 Å below where it would touch the slab from above (by covalent radii).", "energies_eV": {"barrier for hopping, in the easiest direction": {"r²SCAN+rVV10": 0.709, "rev-vdW-DF2": 0.646, "RPBE": 0.605}, "adsorption energy": {"r²SCAN+rVV10": -6.7, "rev-vdW-DF2": -6.604, "RPBE": -5.685}}, "agreement_between_methods": ["The barrier for hopping spans 0.104 eV among these 3 methods, or 16% of their mean size.", "The adsorption energy spans 1.015 eV among these 3 methods, or 16% of their mean size.", "They agree on the sign of each energy that more than one of them gives."], "rates_per_second": {"about": "At 25, 100, 250 and 400 °C, for crossing one copy of that saddle from the site that its barrier counts from, by transition-state theory with no tunnelling or recrossing. Every method takes r²SCAN+rVV10's prefactors, which treat the adatom alone, on a held slab, as a quantum harmonic oscillator. The prefactors haven't been checked against measurements, and an error of 0.1 eV in a barrier changes a rate 49-fold at 25 °C and 5.6-fold at 400 °C.", "hopping, in the easiest direction": {"prefactor": "2.3e12, 2.3e12, 2.3e12, 2.3e12 (from vibrations of 2.4, 2.4 and 4.7 THz at the site, and 2.5 and 4.6 THz across the saddle)", "r²SCAN+rVV10": "2.4e0, 6.2e2, 3.4e5, 1.1e7", "rev-vdW-DF2": "2.8e1, 4.4e3, 1.4e6, 3.4e7", "RPBE": "1.4e2, 1.6e4, 3.5e6, 6.9e7", "fastest_over_slowest": "57, 25, 10, 6"}}, "routes_in_r²SCAN+rVV10": {"barrier for hopping, in the easiest direction": "Routes of this height span the whole plane. On the corrected potential one of them has 2 moves, of 1.7 and 1.7 Å, and advances by (2.5, -1.4) Å."}, "sites_and_saddles_in_r²SCAN+rVV10": {"lowest site": {"nearest_neighbours_A": "3 W at 2.56", "height_over_the_clean_slab's_outermost_atom_A": 1.92, "most_displaced_atom_of_the_slab": "W, by 0.06 Å", "adatom's_Bader_charge_e": -0.77, "adatom's_Hirshfeld_moment_muB": 0.0, "change_in_the_work_function_eV": -0.5, "atoms_around_the_adatom_A": "Pt 0.00 0.00 0.00; W 0.86 1.50 -1.89; W 0.86 -1.50 -1.89; W -1.73 0.00 -1.89; C 0.00 0.00 -3.24; W -1.69 2.93 -1.92; W 3.38 0.00 -1.92; W -1.69 -2.93 -1.92"}, "saddle of the hop": {"energy_over_the_lowest_site_eV": 0.709, "nearest_neighbours_A": "2 W at 2.50, 1 W at 2.93", "height_over_the_clean_slab's_outermost_atom_A": 1.99, "most_displaced_atom_of_the_slab": "W, by 0.08 Å", "adatom's_Bader_charge_e": -0.82, "adatom's_Hirshfeld_moment_muB": 0.0, "change_in_the_work_function_eV": -0.43, "adatom's_rough_share_of_the_motion_along_the_path": 0.96, "atoms_around_the_adatom_A": "Pt 0.00 0.00 0.00; W -1.16 1.03 -1.95; W 1.47 -0.50 -1.95; W -1.10 -1.91 -1.94; W 1.43 2.48 -1.96; C 0.58 1.00 -3.30; C -1.94 -0.44 -3.33; C 0.58 -1.90 -3.33; W -3.63 -0.45 -2.00; W 1.43 -3.37 -2.00"}, "other site 1": {"energy_over_the_lowest_site_eV": 0.635, "nearest_neighbours_A": "3 W at 2.57", "height_over_the_clean_slab's_outermost_atom_A": 1.96, "most_displaced_atom_of_the_slab": "W, by 0.07 Å", "adatom's_Bader_charge_e": -0.87, "adatom's_Hirshfeld_moment_muB": 0.0, "change_in_the_work_function_eV": -0.36, "atoms_around_the_adatom_A": "Pt 0.00 0.00 0.00; W -0.86 1.49 -1.91; W -0.86 -1.49 -1.91; W 1.72 0.00 -1.91; C -1.67 0.00 -3.29; C 0.84 1.45 -3.29; C 0.84 -1.45 -3.29; W -3.38 0.00 -1.97; W 1.69 2.93 -1.97; W 1.69 -2.93 -1.97"}}, "clean_surface": {"work_function_eV": {"r²SCAN+rVV10": 5.18, "rev-vdW-DF2": 5.11, "RPBE": 4.81}, "top_layer's_d_band_centre_from_the_Fermi_level_eV": {"r²SCAN+rVV10": {"W": 0.45}}}, "free_atom": {"moment_muB": {"r²SCAN+rVV10": 2.0, "rev-vdW-DF2": 2.0, "RPBE": 2.0}, "has_fractional_occupations_in": ["rev-vdW-DF2"]}, "run_times": ["r²SCAN+rVV10 relaxation of a clean slab (84 atoms): 477 s on 16 vCPUs (Intel Xeon).", "search for sites and paths on the learned potential PET-MAD-S v1.6.0 (85 atoms): 131 s on 8 vCPUs (AMD EPYC).", "r²SCAN+rVV10 single points that steer the search in the DFT code, 3 runs (85 atoms): 15 to 20 s each on one H100.", "search for sites and paths on the learned potential PET-MAD-S v1.6.0, corrected to the DFT points so far, 2 runs (85 atoms): 121 to 158 s each on 8 vCPUs (Intel Xeon).", "r²SCAN+rVV10 points that settle a minimum, and its search for lower states, in the DFT code, 2 runs (85 atoms): 47 to 61 s each on one H100.", "r²SCAN+rVV10 points that settle a saddle, and its search for lower states, in the DFT code (85 atoms): 51 s on one H100.", "r²SCAN+rVV10 single point of a clean slab, with the search for lower states, in the DFT code (84 atoms): 519 s on 16 vCPUs (AMD EPYC).", "r²SCAN+rVV10 states of a free atom in the DFT code (1 atoms): 323 s on 8 vCPUs (AMD EPYC).", "r²SCAN+rVV10 single points for the adatom's vibrations in the DFT code, 2 runs (85 atoms): 25 to 30 s each on one H100.", "rev-vdW-DF2 relaxation of a clean slab, 2 runs (84 atoms): 36 to 369 s each on 16 vCPUs (AMD EPYC).", "rev-vdW-DF2 single point of a clean slab, with the search for lower states, in the DFT code (84 atoms): 295 s on 16 vCPUs (AMD EPYC).", "rev-vdW-DF2 states of a free atom in the DFT code (1 atoms): 41 s on 8 vCPUs (AMD EPYC).", "rev-vdW-DF2 points that settle a minimum, and its search for lower states, in the DFT code (85 atoms): 38 s on one H100.", "rev-vdW-DF2 points that settle a saddle, and its search for lower states, in the DFT code (85 atoms): 38 s on one H100.", "RPBE relaxation of a clean slab, 2 runs (84 atoms): 22 to 275 s each on 16 vCPUs (AMD EPYC).", "RPBE single point of a clean slab, with the search for lower states, in the DFT code (84 atoms): 259 s on 16 vCPUs (AMD EPYC).", "RPBE states of a free atom in the DFT code (1 atoms): 24 s on 8 vCPUs (AMD EPYC).", "RPBE points that settle a minimum, and its search for lower states, in the DFT code (85 atoms): 37 s on one H100.", "RPBE points that settle a saddle, and its search for lower states, in the DFT code (85 atoms): 39 s on one H100."]}